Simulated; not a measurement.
{"material": "amorphous C₅₇H₄₃ at 2.481 g/cm³", "family": "covalent amorphous films", "design": {"base": "C", "second": "H", "second_percent": 43, "third": null, "third_percent": 0, "fourth": null, "fourth_percent": 0, "packing": 102}, "nominal_atomic_percent": {"C": 57.0, "H": 43.0}, "method": "One cell of this glass, which learned potentials quenched from the melt and DFT then relaxed. One cell's values scatter about the glass's. Springs hindered gas molecules from forming while it was hot, and where there is Si they also hinder any O from bonding to C or H. The density is an input. So fast a quench leaves far more dangling bonds than a real film has, and the composition may really crystallise or unmix. VASP then calculated the cells in r²SCAN+rVV10 at one k-point, without spin. A cell counts as relaxed if no force is over 0.15 eV/Å. A learned potential proposes how the ions follow a strain or a field, and directions in which it slides are pinned. That can leave one cell's modulus a fifth too high. The moduli are Voigt's averages, an upper bound. Neighbours are counted within 0.4 Å of the sum of their covalent radii but not across four-membered rings, and their means are over the atoms other than hydrogen. The mean bond length averages each kind of bond's median, and leaves out bonds to hydrogen. The formation energy is from the elements' crystals and molecules, whose runs had their own cutoff and k-meshes, with no correction. The electrons' responses are plain r²SCAN's. The spectrum is of independent electrons on a finer mesh, with the empty bands raised by HSE06's shift. The index is at 633 nm, from ε∞ in a finite field, with that spectrum's dispersion. A defect's absorption can pull a cell's index below √ε∞.", "check_against_measurements": {"summary": "Against measurements on deposited films, at their measured densities, this method's mean error, and its root-mean-square error in a change, were: Young's modulus 15% high and 31% (9 cases, and 4 with no value); index 31% high and 76% (10 cases, and 7 with no value); dielectric constant κ 4% low and 23% (13 cases, and 1 with no value). Over amorphous materials of all sorts, they were 1% high and 2% for 50 bond lengths, and 1% high and 13% for 53 coordination numbers. The index did no better than predicting no change. No formation energy or thermal conductivity was compared.", "properties": {"Young's modulus": {"bar": "missed, with an error in a change of 31%, against a bar of 22% and 143% for predicting no change", "least_change_taken_as_resolved": "37%"}, "dielectric constant κ": {"bar": "missed, with an error in a change of 23%, against a bar of 15% and 40% for predicting no change", "least_change_taken_as_resolved": "27%"}, "mean bond length": {"bar": "missed, with an error in a change of 2.7% among films, against a bar of 2% and 22% for predicting no change", "least_change_taken_as_resolved": "4%"}, "mean coordination number": {"bar": "missed, with an error in a change of 13% (15% among films), against a bar of 10% and 69% for predicting no change", "least_change_taken_as_resolved": "17%"}}, "failed": {"refractive index": "an error in a change of 76%, against a bar of 3.5% and 18% for predicting no change"}}, "atoms_in_the_cell": {"C": 82, "H": 62}, "density_g_per_cm3": 2.481, "youngs_modulus_gpa": 446.571, "mean_coordination": 3.829, "mean_bond_length_angstrom": 1.503, "formation_energy_ev_per_atom": 0.202, "pressure_gpa": 28.893, "bulk_modulus_gpa": 273.556, "shear_modulus_gpa": 181.84, "hse06_gap_between_levels_at_gamma_ev": 2.563, "failures": ["It gave no response to a field. The electrons didn't reach self-consistency."], "structure_from_the_learned_potential": {"cubic_cell_side_angstrom": 8.883, "positions_angstrom": {"C": [[6.084, 5.366, 0.487], [8.407, 5.922, 0.205], [8.708, 5.516, 1.687], [1.175, 6.905, 3.206], [3.063, 3.254, 6.22], [7.781, 6.383, 6.323], [8.265, 0.07, 5.196], [8.238, 6.41, 4.868], [2.43, 8.869, 0.445], [4.191, 3.88, 5.404], [3.84, 8.507, 0.52], [1.172, 4.748, 4.459], [7.793, 3.567, 8.667], [0.814, 6.191, 4.512], [1.307, 4.227, 8.741], [4.851, 0.655, 0.449], [7.761, 7.752, 4.492], [6.475, 7.763, 8.846], [1.11, 0.91, 2.996], [1.233, 6.027, 2.011], [6.414, 2.34, 2.958], [3.681, 5.049, 4.509], [3.14, 2.358, 8.716], [7.671, 8.76, 6.582], [4.439, 2.089, 0.577], [5.075, 2.868, 7.377], [7.214, 1.278, 0.227], [5.263, 4.081, 6.478], [7.828, 2.437, 2.593], [7.774, 1.164, 4.38], [2.257, 4.963, 2.279], [7.398, 4.999, 8.47], [0.848, 0.425, 5.433], [5.756, 7.603, 7.534], [5.896, 3.538, 3.707], [4.751, 5.663, 3.568], [3.192, 6.35, 7.406], [6.472, 4.887, 1.871], [5.628, 6.816, 0.767], [2.119, 1.406, 0.53], [6.338, 1.205, 3.942], [6.206, 8.606, 6.587], [6.981, 4.192, 4.597], [2.449, 4.49, 3.718], [2.73, 3.775, 0.07], [0.682, 1.977, 0.48], [3.73, 4.809, 0.112], [1.224, 2.81, 1.755], [0.342, 3.099, 8.378], [6.486, 7.697, 4.026], [5.431, 1.705, 4.999], [6.849, 2.66, 0.023], [2.863, 7.674, 6.883], [8.875, 8.352, 0.592], [3.676, 2.333, 7.255], [5.866, 8.809, 3.322], [1.444, 7.969, 0.474], [5.935, 6.331, 4.251], [5.408, 3.052, 8.828], [7.259, 5.562, 4.073], [0.36, 2.444, 6.965], [0.9, 5.658, 8.542], [1.481, 1.289, 4.384], [1.895, 3.945, 1.253], [4.78, 2.902, 4.457], [1.762, 6.526, 0.558], [5.332, 4.545, 2.765], [8.296, 7.516, 7.177], [7.985, 7.387, 8.68], [2.045, 1.685, 2.086], [5.004, 4.465, 0.184], [4.197, 7.191, 0.558], [7.502, 5.739, 2.552], [8.531, 0.92, 0.415], [6.706, 4.137, 6.085], [1.08, 1.126, 6.772], [3.222, 6.216, 0.072], [4.394, 8.877, 3.143], [3.404, 7.949, 5.547], [8.469, 1.165, 3.02], [6.173, 0.307, 0.311], [7.623, 5.042, 6.913]], "H": [[1.141, 2.315, 4.51], [1.192, 4.373, 5.466], [5.789, 2.146, 2.114], [0.389, 7.631, 3.09], [3.306, 5.822, 5.153], [7.994, 2.095, 4.885], [3.249, 8.461, 7.506], [3.899, 0.357, 4.005], [2.385, 2.761, 5.568], [2.846, 7.567, 4.715], [4.75, 1.007, 5.422], [2.505, 4.022, 6.732], [4.409, 7.591, 5.434], [6.291, 8.78, 2.312], [7.882, 3.617, 4.547], [5.736, 0.619, 6.94], [5.667, 6.274, 5.303], [4.048, 2.587, 3.715], [8.205, 2.251, 6.759], [3.411, 0.134, 5.458], [1.393, 6.635, 5.313], [5.029, 4.951, 7.054], [7.989, 2.739, 1.606], [0.478, 7.581, 7.083], [2.976, 1.854, 2.59], [0.646, 3.138, 2.577], [3.756, 1.308, 6.906], [0.393, 4.219, 3.933], [2.575, 3.42, 3.667], [7.278, 6.786, 2.406], [2.126, 7.415, 3.3], [8.233, 3.231, 3.184], [1.81, 7.835, 6.937], [4.245, 6.371, 2.925], [3.922, 7.962, 2.832], [4.545, 4.046, 2.217], [7.07, 3.155, 6.346], [2.554, 1.314, 4.522], [1.382, 8.386, 5.434], [4.27, 2.368, 1.609], [2.542, 5.601, 6.984], [6.121, 1.988, 5.757], [5.791, 6.562, 7.264], [5.771, 2.108, 7.095], [8.597, 4.575, 6.817], [8.6, 8.085, 1.618], [0.826, 0.471, 7.582], [5.8, 7.001, 1.815], [6.951, 3.952, 1.703], [4.737, 7.826, 7.706], [4.165, 6.094, 7.051], [4.205, 0.704, 2.378], [3.199, 5.398, 1.995], [2.133, 1.246, 6.843], [7.904, 0.72, 7.191], [8.774, 4.446, 1.602], [7.978, 0.368, 2.487], [6.776, 6.68, 6.151], [0.652, 3.156, 6.218], [1.305, 8.77, 2.837], [0.964, 5.938, 7.508], [5.83, 8.422, 5.601]]}}, "structure_relaxed_by_dft": {"cubic_cell_side_angstrom": 8.883, "positions_angstrom": {"C": [[6.084, 5.366, 0.481], [8.408, 5.92, 0.198], [8.706, 5.509, 1.685], [1.186, 6.898, 3.209], [3.064, 3.249, 6.23], [7.794, 6.374, 6.316], [8.275, 0.063, 5.181], [8.247, 6.403, 4.866], [2.418, 8.863, 0.426], [4.185, 3.883, 5.412], [3.832, 8.503, 0.514], [1.184, 4.746, 4.482], [7.788, 3.571, 8.667], [0.828, 6.191, 4.519], [1.311, 4.223, 8.74], [4.854, 0.658, 0.467], [7.777, 7.749, 4.468], [6.471, 7.747, 8.836], [1.126, 0.922, 3.008], [1.232, 6.021, 2.008], [6.411, 2.34, 2.958], [3.678, 5.05, 4.512], [3.151, 2.347, 8.72], [7.681, 8.75, 6.568], [4.443, 2.092, 0.594], [5.079, 2.86, 7.384], [7.209, 1.275, 0.216], [5.268, 4.079, 6.483], [7.828, 2.442, 2.594], [7.776, 1.171, 4.387], [2.248, 4.95, 2.279], [7.391, 5.004, 8.469], [0.856, 0.435, 5.427], [5.759, 7.595, 7.515], [5.894, 3.54, 3.712], [4.741, 5.662, 3.569], [3.189, 6.367, 7.404], [6.467, 4.887, 1.868], [5.639, 6.813, 0.761], [2.128, 1.403, 0.531], [6.337, 1.209, 3.943], [6.216, 8.61, 6.577], [6.986, 4.186, 4.598], [2.448, 4.479, 3.724], [2.736, 3.763, 0.078], [0.682, 1.994, 0.487], [3.726, 4.811, 0.127], [1.21, 2.802, 1.754], [0.348, 3.095, 8.377], [6.492, 7.696, 4.023], [5.422, 1.702, 5.002], [6.844, 2.669, 0.023], [2.876, 7.69, 6.861], [8.866, 8.342, 0.602], [3.675, 2.314, 7.257], [5.867, 8.816, 3.328], [1.432, 7.965, 0.465], [5.94, 6.328, 4.244], [5.4, 3.053, 8.838], [7.267, 5.555, 4.068], [0.36, 2.446, 6.963], [0.901, 5.658, 8.533], [1.482, 1.323, 4.391], [1.89, 3.94, 1.243], [4.775, 2.907, 4.463], [1.755, 6.522, 0.565], [5.325, 4.543, 2.766], [8.302, 7.512, 7.174], [7.983, 7.382, 8.675], [2.055, 1.69, 2.089], [4.997, 4.471, 0.187], [4.195, 7.195, 0.556], [7.499, 5.734, 2.545], [8.515, 0.921, 0.437], [6.714, 4.132, 6.085], [1.071, 1.12, 6.771], [3.214, 6.223, 0.07], [4.391, 0.015, 3.137], [3.405, 7.961, 5.515], [8.477, 1.172, 3.032], [6.163, 0.304, 0.295], [7.619, 5.034, 6.917]], "H": [[1.123, 2.345, 4.517], [1.228, 4.387, 5.498], [5.79, 2.15, 2.108], [0.395, 7.628, 3.103], [3.304, 5.829, 5.155], [7.982, 2.095, 4.91], [3.29, 8.465, 7.49], [3.897, 0.449, 3.971], [2.37, 2.762, 5.588], [2.847, 7.551, 4.696], [4.739, 0.994, 5.409], [2.518, 4.01, 6.768], [4.418, 7.624, 5.402], [6.287, 8.776, 2.315], [7.888, 3.61, 4.54], [5.75, 0.62, 6.939], [5.673, 6.265, 5.302], [4.047, 2.593, 3.714], [8.202, 2.249, 6.767], [3.375, 0.145, 5.414], [1.405, 6.646, 5.321], [5.04, 4.947, 7.067], [7.975, 2.722, 1.6], [0.485, 7.587, 7.09], [2.981, 1.885, 2.603], [0.649, 3.15, 2.578], [3.763, 1.29, 6.9], [0.395, 4.211, 3.977], [2.572, 3.408, 3.678], [7.285, 6.786, 2.404], [2.149, 7.397, 3.292], [8.214, 3.258, 3.17], [1.829, 7.881, 6.933], [4.228, 6.371, 2.926], [3.899, 7.98, 2.872], [4.539, 4.034, 2.224], [7.077, 3.15, 6.349], [2.554, 1.354, 4.54], [1.412, 8.407, 5.412], [4.265, 2.37, 1.626], [2.529, 5.615, 7.004], [6.106, 1.989, 5.758], [5.786, 6.556, 7.243], [5.767, 2.092, 7.109], [8.593, 4.562, 6.837], [8.598, 8.071, 1.63], [0.789, 0.461, 7.572], [5.793, 6.986, 1.816], [6.936, 3.95, 1.703], [4.74, 7.813, 7.679], [4.15, 6.089, 7.028], [4.223, 0.691, 2.332], [3.194, 5.384, 2.011], [2.127, 1.218, 6.88], [7.91, 0.718, 7.165], [8.769, 4.441, 1.585], [7.992, 0.357, 2.519], [6.798, 6.674, 6.139], [0.646, 3.149, 6.201], [1.33, 8.776, 2.869], [0.959, 5.953, 7.501], [5.846, 8.428, 5.587]]}}, "run_times": ["melt and quenches on learned NEPs in LAMMPS, and an anneal on PET-MAD-S 1.6, 6 runs (144 to 145 atoms): 8,460 to 9,358 s each on 4 vCPUs (AMD EPYC).", "r²SCAN+rVV10 relaxation in VASP, 6 runs (144 to 145 atoms): 347 to 1,124 s each on 16 vCPUs (AMD EPYC, Intel Xeon).", "r²SCAN response to a field in VASP, with no result, 3 runs: 50 to 1,483 s each on 16 vCPUs (Intel Xeon).", "r²SCAN+rVV10 elastic constants in VASP, 6 runs (144 to 145 atoms): 458 to 1,084 s each on 16 vCPUs (AMD EPYC, Intel Xeon).", "HSE06 levels in VASP, 4 runs (144 atoms): 82 to 619 s each on 16 vCPUs (AMD EPYC).", "r²SCAN optical spectrum in VASP, 4 runs (144 atoms): 226 to 545 s each on 16 vCPUs (AMD EPYC, Intel Xeon).", "r²SCAN response to a field in VASP (144 atoms): 1,160 s on 16 vCPUs (AMD EPYC).", "a step, with no result: 742 s on 16 vCPUs (AMD EPYC)."]}